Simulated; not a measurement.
{"material": "amorphous Si₆₄N₃₆ at 2.362 g/cm³", "family": "covalent amorphous films", "design": {"base": "Si", "second": "N", "second_percent": 36, "third": null, "third_percent": 0, "fourth": null, "fourth_percent": 0, "packing": 88}, "nominal_atomic_percent": {"N": 36.0, "Si": 64.0}, "method": "One cell of this glass, which learned potentials quenched from the melt and DFT then relaxed. One cell's values scatter about the glass's. Springs hindered gas molecules from forming while it was hot, and where there is Si they also hinder any O from bonding to C or H. The density is an input. So fast a quench leaves far more dangling bonds than a real film has, and the composition may really crystallise or unmix. VASP then calculated the cells in r²SCAN+rVV10 at one k-point, without spin. A cell counts as relaxed if no force is over 0.15 eV/Å. A learned potential proposes how the ions follow a strain or a field, and directions in which it slides are pinned. That can leave one cell's modulus a fifth too high. The moduli are Voigt's averages, an upper bound. Neighbours are counted within 0.4 Å of the sum of their covalent radii but not across four-membered rings, and their means are over the atoms other than hydrogen. The mean bond length averages each kind of bond's median, and leaves out bonds to hydrogen. The formation energy is from the elements' crystals and molecules, whose runs had their own cutoff and k-meshes, with no correction. The electrons' responses are plain r²SCAN's. The spectrum is of independent electrons on a finer mesh, with the empty bands raised by HSE06's shift. The index is at 633 nm, from ε∞ in a finite field, with that spectrum's dispersion. A defect's absorption can pull a cell's index below √ε∞.", "check_against_measurements": {"summary": "Against measurements on deposited films, at their measured densities, this method's mean error, and its root-mean-square error in a change, were: Young's modulus 15% high and 31% (9 cases, and 4 with no value); index 31% high and 76% (10 cases, and 7 with no value); dielectric constant κ 4% low and 23% (13 cases, and 1 with no value). Over amorphous materials of all sorts, they were 1% high and 2% for 50 bond lengths, and 1% high and 13% for 53 coordination numbers. The index did no better than predicting no change. No formation energy or thermal conductivity was compared.", "properties": {"Young's modulus": {"bar": "missed, with an error in a change of 31%, against a bar of 22% and 143% for predicting no change", "least_change_taken_as_resolved": "37%"}, "dielectric constant κ": {"bar": "missed, with an error in a change of 23%, against a bar of 15% and 40% for predicting no change", "least_change_taken_as_resolved": "27%"}, "mean bond length": {"bar": "missed, with an error in a change of 2.7% among films, against a bar of 2% and 22% for predicting no change", "least_change_taken_as_resolved": "4%"}, "mean coordination number": {"bar": "missed, with an error in a change of 13% (15% among films), against a bar of 10% and 69% for predicting no change", "least_change_taken_as_resolved": "17%"}}, "failed": {"refractive index": "an error in a change of 76%, against a bar of 3.5% and 18% for predicting no change"}}, "atoms_in_the_cell": {"N": 36, "Si": 64}, "density_g_per_cm3": 2.362, "youngs_modulus_gpa": 157.108, "mean_coordination": 3.56, "mean_bond_length_angstrom": 2.019, "formation_energy_ev_per_atom": -0.526, "pressure_gpa": -6.836, "bulk_modulus_gpa": 86.772, "shear_modulus_gpa": 65.558, "failures": [], "structure_from_the_learned_potential": {"cubic_cell_side_angstrom": 11.74, "positions_angstrom": {"N": [[10.233, 2.671, 2.994], [9.418, 2.343, 10.381], [0.944, 1.115, 2.52], [6.907, 3.754, 10.734], [3.437, 9.391, 11.566], [10.717, 2.379, 7.835], [8.025, 0.084, 11.462], [6.984, 5.168, 6.167], [9.279, 3.404, 5.667], [1.233, 6.179, 8.795], [1.393, 0.946, 7.535], [10.548, 5.131, 7.918], [0.019, 0.767, 9.995], [2.717, 10.53, 2.464], [0.233, 3.602, 9.98], [7.526, 3.739, 3.512], [10.513, 0.855, 0.748], [1.762, 9.057, 4.681], [0.843, 8.575, 10.48], [9.356, 5.201, 1.642], [10.313, 10.098, 11.052], [2.79, 2.702, 3.762], [2.839, 7.807, 2.196], [8.206, 3.87, 8.281], [10.331, 7.213, 0.297], [8.144, 6.711, 8.303], [9.329, 5.211, 10.402], [1.209, 11.061, 0.24], [10.599, 7.602, 9.334], [0.196, 2.087, 5.192], [1.202, 3.794, 7.299], [2.147, 10.698, 9.36], [2.273, 0.164, 4.931], [3.467, 1.219, 1.251], [8.172, 2.556, 1.109], [0.943, 8.8, 7.542]], "Si": [[6.444, 11.179, 0.309], [6.191, 10.99, 7.498], [0.34, 3.932, 0.046], [5.887, 9.602, 2.225], [2.087, 0.13, 1.563], [8.74, 7.79, 5.337], [10.953, 2.234, 9.573], [7.559, 3.707, 5.275], [3.887, 3.568, 4.869], [7.197, 5.272, 7.927], [10.167, 9.655, 4.855], [8.463, 10.638, 7.991], [2.655, 0.104, 6.646], [1.566, 7.808, 3.413], [3.601, 2.731, 2.182], [10.872, 8.41, 10.891], [6.883, 9.153, 10.924], [7.16, 7.885, 1.192], [1.521, 1.548, 4.127], [11.361, 2.016, 1.747], [1.929, 9.875, 10.871], [0.537, 7.766, 8.918], [10.899, 6.801, 5.18], [2.95, 5.906, 8.414], [10.236, 5.453, 0.116], [0.473, 2.265, 6.922], [9.676, 3.703, 7.35], [5.821, 4.972, 10.073], [9.65, 6.212, 8.991], [5.915, 3.849, 2.604], [7.952, 8.274, 7.476], [11.364, 11.523, 11.408], [6.484, 6.608, 5.25], [2.449, 4.683, 6.423], [8.466, 3.746, 10.007], [4.649, 8.465, 10.6], [5.689, 8.497, 6.619], [3.596, 9.272, 1.582], [1.214, 5.879, 4.764], [10.224, 2.201, 4.716], [4.695, 1.087, 7.643], [9.35, 7.018, 1.77], [5.731, 2.191, 5.762], [3.623, 4.224, 10.084], [9.006, 1.448, 0.098], [0.451, 8.713, 5.864], [4.821, 1.228, 0.037], [0.373, 4.686, 8.562], [4.024, 8.075, 8.318], [6.628, 0.001, 5.288], [9.068, 11.708, 5.483], [2.798, 10.402, 4.205], [10.914, 8.127, 3.175], [2.39, 9.786, 7.877], [8.856, 3.62, 2.347], [2.666, 4.423, 0.618], [4.819, 5.543, 3.729], [3.666, 6.282, 1.783], [5.232, 9.937, 4.57], [6.543, 3.003, 0.516], [3.667, 1.834, 9.715], [8.701, 10.554, 10.411], [5.419, 6.629, 0.152], [1.604, 0.605, 9.243]]}}, "structure_relaxed_by_dft": {"cubic_cell_side_angstrom": 11.74, "positions_angstrom": {"N": [[10.237, 2.669, 3.0], [9.427, 2.341, 10.396], [0.946, 1.1, 2.526], [6.912, 3.737, 10.741], [3.443, 9.383, 11.558], [10.722, 2.372, 7.849], [8.032, 0.092, 11.467], [6.988, 5.14, 6.181], [9.267, 3.372, 5.687], [1.224, 6.177, 8.787], [1.409, 0.942, 7.536], [10.543, 5.125, 7.92], [0.04, 0.77, 10.009], [2.738, 10.535, 2.456], [0.237, 3.597, 9.992], [7.528, 3.741, 3.525], [10.522, 0.848, 0.75], [1.799, 9.096, 4.664], [0.845, 8.578, 10.454], [9.355, 5.222, 1.645], [10.319, 10.094, 11.05], [2.794, 2.713, 3.737], [2.86, 7.815, 2.196], [8.211, 3.862, 8.296], [10.34, 7.2, 0.284], [8.136, 6.699, 8.299], [9.34, 5.201, 10.406], [1.211, 11.043, 0.239], [10.601, 7.59, 9.33], [0.202, 2.082, 5.197], [1.19, 3.79, 7.302], [2.146, 10.699, 9.351], [2.312, 0.183, 4.942], [3.448, 1.211, 1.225], [8.182, 2.561, 1.121], [0.961, 8.789, 7.511]], "Si": [[6.456, 11.194, 0.316], [6.138, 10.961, 7.6], [0.354, 3.924, 0.045], [5.885, 9.611, 2.219], [2.083, 0.118, 1.556], [8.667, 7.765, 5.272], [10.956, 2.223, 9.588], [7.549, 3.68, 5.289], [3.855, 3.588, 4.877], [7.194, 5.254, 7.937], [10.158, 9.603, 4.857], [8.46, 10.667, 8.0], [2.705, 0.133, 6.663], [1.561, 7.874, 3.38], [3.625, 2.703, 2.165], [10.877, 8.403, 10.879], [6.879, 9.161, 10.938], [7.133, 7.875, 1.189], [1.532, 1.547, 4.13], [11.367, 2.009, 1.756], [1.935, 9.869, 10.862], [0.535, 7.767, 8.897], [10.78, 6.813, 4.928], [2.943, 5.917, 8.418], [10.251, 5.443, 0.118], [0.473, 2.253, 6.93], [9.676, 3.694, 7.361], [5.822, 4.957, 10.086], [9.644, 6.204, 8.988], [5.919, 3.826, 2.621], [7.971, 8.254, 7.436], [11.37, 11.509, 11.408], [6.413, 6.575, 5.293], [2.418, 4.684, 6.428], [8.47, 3.737, 10.02], [4.657, 8.457, 10.593], [5.708, 8.544, 6.662], [3.618, 9.278, 1.573], [1.164, 6.027, 4.85], [10.219, 2.168, 4.723], [4.729, 1.118, 7.671], [9.337, 7.055, 1.761], [5.712, 2.191, 5.759], [3.612, 4.232, 10.076], [9.016, 1.449, 0.11], [0.479, 8.73, 5.826], [4.812, 1.218, 0.027], [0.364, 4.678, 8.571], [4.034, 8.084, 8.319], [6.566, 11.703, 5.381], [9.041, 11.682, 5.554], [2.849, 10.429, 4.2], [10.936, 8.251, 3.063], [2.412, 9.78, 7.877], [8.859, 3.639, 2.355], [2.685, 4.435, 0.605], [4.8, 5.521, 3.717], [3.665, 6.281, 1.778], [5.254, 9.901, 4.57], [6.55, 2.987, 0.524], [3.658, 1.865, 9.715], [8.708, 10.554, 10.407], [5.417, 6.606, 0.137], [1.623, 0.616, 9.254]]}}, "run_times": ["melt and quenches on learned NEPs in LAMMPS, and an anneal on PET-MAD-S 1.6, 6 runs (100 atoms): 4,625 to 4,696 s each on 4 vCPUs (AMD EPYC).", "r²SCAN+rVV10 relaxation in VASP, 6 runs (100 atoms): 358 to 755 s each on 16 vCPUs (AMD EPYC, Intel Xeon).", "r²SCAN response to a field in VASP, with no result: 69 s on 16 vCPUs (AMD EPYC).", "r²SCAN+rVV10 elastic constants in VASP, 6 runs (100 atoms): 1,172 to 1,982 s each on 16 vCPUs (AMD EPYC, Intel Xeon).", "HSE06 levels in VASP, 4 runs (100 atoms): 74 to 850 s each on 16 vCPUs (AMD EPYC).", "r²SCAN optical spectrum in VASP, 4 runs (100 atoms): 450 to 823 s each on 16 vCPUs (AMD EPYC).", "r²SCAN response to a field in VASP, 3 runs (100 atoms): 1,737 to 2,135 s each on 16 vCPUs (AMD EPYC).", "r²SCAN response to a field in VASP (again, by damped steps, as the Born charges had missed their sum rule), 2 runs (100 atoms): 2,295 to 3,879 s each on 16 vCPUs (AMD EPYC, Intel Xeon).", "r²SCAN+rVV10 force constants in VASP, 2 runs (100 atoms): 673 to 826 s each on 16 vCPUs (AMD EPYC).", "r²SCAN+rVV10 force constants in VASP, with no result: 358 s on 16 vCPUs (Intel Xeon)."]}